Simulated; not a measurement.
{"formula": "AgBr", "space_group": "Fm-3m", "property": "the elastic constants, and the bulk, shear and Young's moduli", "method": {"name": "small strains, starting from the crystal as relaxed in LDA", "program": "our DFT code", "run_in": "LDA", "as_run": ["Our DFT code strained the relaxed crystal, in LDA."], "in_general": "The cell is strained slightly along each independent direction, its atoms are relaxed, and the elastic constants are read from the stresses, in the ground state's own method and magnetic order. The moduli are Hill's means for a dense polycrystal at 0 K. They say how a perfect crystal gives at first, and nothing of when it yields or breaks. Our DFT code, VASP or ABINIT gives the forces and stresses, and our own scripts fit the constants to them. Outside our DFT code they also relax the atoms, and they correct VASP's stress for its cutoff."}, "notes": ["Our DFT code strained the relaxed crystal, in LDA."], "caution": "Some of these results are doubtful; see the notes after them.", "values": {"bulk_modulus_in_GPa": 63, "shear_modulus_in_GPa": 12, "Young's_modulus_in_GPa": 35}, "structure": {"cell": {"a": 5.585}, "sites": [["Ag", "4a", 0, 0, 0], ["Br", "4b", 0.5, 0.5, 0.5]], "relaxed_in": "LDA", "starting_structure": "a measured one from the Crystallography Open Database"}, "notes_on_the_results": {"notes": ["Elastic constants in GPa (atoms relaxed under strains of about 1%): C₁₁ = 96.3, C₁₂ = 46.7, C₄₄ = 7.4.", "A polycrystal, by Hill's mean: bulk modulus 63.3 GPa, shear modulus 12.4 GPa, Young's modulus 34.8 GPa, Poisson's ratio 0.41. The crystal is so anisotropic that the mean is only a rough guide, since Reuss's and Voigt's bounds put the shear modulus between 10.3 and 14.4 GPa."]}, "run_times": {"this_calculation": ["Our DFT code, LDA relaxation in a fixed cell for the elastic constants, 2 runs (2 atoms, 21×21×21 k-mesh, 1 step): 4 s each on 16 vCPUs (Intel Xeon)."]}}